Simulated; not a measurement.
{"property": "core-level binding energies and their shifts (XPS)", "surface": "Si(100)-(2×1), with one H on each dimer atom", "species": "What this step leaves on the surface.", "step": "Ligand exchange on a hydrogen-ended face, on Si(100)-(2×1), with one H on each dimer atom: NiCp₂ binds at Si–H and loses Cp as CpH", "equation": "Si–H* + NiCp₂ → Si–Ni(C₅H₅)* + CpH", "notation": "A star marks what is bound to the surface. Cp is cyclopentadienyl.", "molecules": ["NiCp₂, bis(cyclopentadienyl)nickel", "CpH, cyclopentadiene"], "structure_from": "r²SCAN+rVV10 in our DFT code relaxed it, after a search with a learned potential. In that functional the step's energy is -0.03 eV, where a negative one is downhill. That doesn't show that the step occurs, and the product may have lower forms.", "series": ["Core levels after a step on several surfaces: NiCp₂ binds at X–H and loses Cp as CpH, changing the surface", "Core levels after a step on Si(100)-(2×1), with one H on each dimer atom: M(C₅H₅)₂ binds at Si–H and loses Cp as CpH, changing the central atom M", "Core levels after a step on Si(100)-(2×1), with one H on each dimer atom: NiL₂ binds at Si–H and loses L as HL, changing the ligand L"], "slab": "The slab was cut from the bulk crystal, with 7 atomic layers and an H-capped back. The lowest 2 layers and their H are held. Here its cell has 56 Si, 28 H, Ni and 5 C in all, on 1.18 nm², which makes 0.85 of the added species per nm². This is the flat monohydride, whereas a wafer that was last cleaned in HF is rougher and richer in H.", "definition": "A binding energy is the energy that takes one electron out of that atom's core shell, with the other electrons relaxed and the nuclei held, as in the main line of an X-ray photoelectron spectrum (XPS). It counts from the clean face's vacuum level, with the substrate's own lines held where they are on the clean face, as spectra are aligned in practice. A measured spectrum counts from the sample's Fermi level, and so lies several eV lower, so it's the distances between the lines here, the substrate's included, that compare with one. A shift is this line less the other, so that a positive one is a higher binding energy. Its initial-state part is the change in the depth of the shell's Kohn–Sham level without a hole, and its final-state part is the rest, which is negative where the hole is better screened. Satellites, multiplets and vibrations are left out.", "method": "Plane-wave PAW DFT in VASP 6.6.1, in r²SCAN, HSE06 and PBEsol, all on that one structure, with a cutoff of 450 eV, real-space projectors, Gaussian smearing of 0.05 eV, a shifted 2×2 mesh, and the Coulomb kernel cut off across the vacuum. The PAW files are Si_GW, H, Ni and C. Each energy is the difference of two self-consistent total energies, with and without the hole (ΔSCF). The hole is spherical and has no spin, and the rest of the core is frozen. The runs have no spin. The electron leaves the slab. Our own classical correction turns the thin slab, with a hole in every cell, into a thick solid with one hole. It treats the hole as a charge in a layered dielectric (after Komsa and Pasquarello, Phys. Rev. Lett. 110, 095505, 2013), whose permittivity is the slab's own answer to a field in r²SCAN. With a hole the bands' fillings are held, with few or no empty bands, so VASP's warnings of too few bands and of their order are expected. The energy is minimised until a step gains under 3 meV, or for at most 16 steps (twice, if those still gain over 30), in PBEsol from the ground state's orbitals, and then in each other functional from the last one's. That aims at the state which grows out of the ground state, though where the hole pulls an empty level down, electrons can drift into it. HSE06 took one point of that mesh, plus r²SCAN's change from there to the whole mesh. Charges are Bader's, from critic2, and count the hole's own. They're only a rough guide to a shift, since a hole makes its atom's basin swell, and the border between two atoms of one element moves easily. So a species' gain of Bader electrons overstates what the hole draws from the slab, most of all where its atom is bonded to the surface. A bond here is a distance within about 0.4 Å of the sum of two covalent radii.", "scale": "The calculation gives only differences, so each functional is made to match one measured line of each element, which no shift depends on: Ni 2p3/2 at 852.8 eV from the Fermi level in NiAl (as given by Hsu et al., 1988), with HSE06 made to match r²SCAN on Ni(CO)4 gas instead; C 1s at 290.84 eV in CH4 gas (as given by Wang and Chong, 2025); Si 2p3/2 at 107.1 eV in SiH4 gas (our estimate from the 107.3 eV that Ozaki et al., 2016 give for Si 2p, which we take for the doublet's centre). ", "known_errors": "Our lab check was on bare and ended faces of Si, Ge, diamond and SiC, small organic molecules on Si and Ge, and bare III–V faces. r²SCAN missed 31 measured shifts between two lines of one element in one sample by 0.12 eV on average, or 25% of their mean size (HSE06 by 0.12 eV and PBEsol by 0.14 eV), and by 0.6 at most, and had the right sign in 24 of the 25 of 0.2 eV or more. It missed 6 distances between lines of unlike elements by 0.17 eV on average, or 0.06% (HSE06 by 0.16 eV and PBEsol by 0.24 eV), and by 0.3 at most. In a change of those from one species or surface to another it missed by 0.23 eV, or 25% of the changes' mean size. That met our own marks. It had no case like this one, with such a species on this sort of substrate, so these values' errors may be larger. A transition metal's own line in a compound is less sure: r²SCAN missed 6 measured shifts of Ti, Cr, Fe and Co between gases by 0.45 eV on average, or 18% (HSE06 by 0.30 eV). The scale of Ni is set in a metallic crystal, and carries over to other materials less well. On such scales r²SCAN's binding energies of gases were off from measurements by -0.1 to +0.1 eV for Sn, -1.2 to -0.3 eV for Ti, -1.1 to -0.3 eV for Cr, +0.3 to +0.4 eV for Fe and +0.2 to +0.9 eV for Co (at most 0.3%), and no other element was tested. A distance between such a line and another element's has that error too, and shifts between like compounds should be surer. On the molecules by which we chose the PAW files, r²SCAN's shifts differed on average from those of all-electron PySCF, whose whole core relaxes, by 0.08 eV for Ni (8%; 3 molecules; 0.23 eV in the final-state part alone), 0.05 eV for C (1%; 10 molecules; 0.03 eV in the final-state part alone) and 0.18 eV for Si (7%; 6 molecules; 0.11 eV in the final-state part alone). In tests on a few insulators and semiconductors, a line moved by 0.03 eV on average and 0.16 at most with the holes twice as far apart, at the same coverage (21 holes, in PBEsol); by 0.03 eV on average and 0.10 at most with a thicker slab (9 holes, in PBEsol); by 0.01 eV on average and 0.08 at most with a finer k-mesh (15 holes, in PBEsol); by 0.03 eV on average and 0.13 at most with a cutoff of 600 eV and exact projectors (9 holes, in r²SCAN). No shift of a surface species from a free molecule was checked against measurements, and such a one also has the error of the face's vacuum level. The lines are for this coverage, and include the field of the species in the other cells. In three PBEsol tests outside metals, a quarter of the coverage moved a line by 0.14 to 0.37 eV, or 14 to 27% of the species' change to the vacuum level. A line also depends on its structure: bonds 0.02 Å shorter moved one molecule's Hf 4f by 0.22 eV.", "substrate": {"about": "Its own lines are of a hole on one atom near the clean slab's middle, which is only 4 Å under its outermost atoms, moved by their initial-state shifts to the mean of that element's atoms there.", "binding_energy_eV": {"Si 2p3/2": {"r²SCAN": 103.85, "HSE06": 103.91, "PBEsol": 103.99}}, "standard_deviation_of_those_atoms'_levels_in_r²SCAN_eV": {"Si": 0.17}, "electronic_permittivity_in_the_slab's_middle_in_r²SCAN": 11.5, "change_of_the_vacuum_level_from_the_clean_face's_in_r²SCAN_eV": -0.35}, "lines": [{"line": "Ni 2p3/2", "atom": "Ni1", "which_is": "Ni in C5H5Ni, bonded to 5 C, and to 3 Si of the surface", "atoms_like_it_with_itself": 1, "bond_lengths_ang": {"C": [2.08, 2.1, 2.11, 2.12, 2.16], "surface Si": [2.25, 2.28, 2.34]}, "height_over_the_clean_face's_outermost_heavy_atom_ang": 1.0, "binding_energy_eV": {"r²SCAN": 858.15, "HSE06": 858.31, "PBEsol": 858.03}, "shifts": [{"from": "free Ni(CO)4's Ni bonded to 4 C", "eV": {"r²SCAN": -3.67, "HSE06": -3.51, "PBEsol": -3.74}, "initial-state_part_in_r²SCAN_eV": -1.63, "final-state_part_in_r²SCAN_eV": -2.04}], "in_r²SCAN": {"bader_charge_without_and_with_the_hole_e": [-0.12, 0.16], "species'_gain_of_bader_electrons_with_the_hole": 0.54, "correction_for_the_hole's_images_already_included_eV": 2.42}}, {"line": "C 1s", "atom": "C2", "which_is": "C in C5H5Ni, bonded to H, 2 C and Ni", "atoms_like_it_with_itself": 5, "bond_lengths_ang": {"H": [1.08], "C": [1.42, 1.43], "Ni": [2.12]}, "height_over_the_clean_face's_outermost_heavy_atom_ang": 2.6, "doubt": "Its energy was slow to settle, probably as electrons drifted into a level that the hole pulls down. So every functional's value may include some or all of that transfer, and a measured line may be split, or lie higher. ", "binding_energy_eV": {"r²SCAN": 289.19, "HSE06": 289.24, "PBEsol": 289.24}, "shifts": [{"from": "free CH4's C bonded to 4 H", "eV": {"r²SCAN": -1.65, "HSE06": -1.6, "PBEsol": -1.6}, "initial-state_part_in_r²SCAN_eV": 1.82, "final-state_part_in_r²SCAN_eV": -3.47}], "in_r²SCAN": {"bader_charge_without_and_with_the_hole_e": [-0.15, -1.21], "species'_gain_of_bader_electrons_with_the_hole": 0.49, "range_of_the_like_atoms'_initial-state_shifts_from_this_one_eV": [-0.25, 0.17], "correction_for_the_hole's_images_already_included_eV": 2.68}}, {"line": "Si 2p3/2", "atom": "Si3", "which_is": "surface Si bonded to H and 2 Si, and to Ni of the species", "atoms_like_it_with_itself": 1, "bond_lengths_ang": {"H": [1.5], "Si": [2.39, 2.42], "species Ni": [2.34]}, "height_over_the_clean_face's_outermost_heavy_atom_ang": 0.3, "binding_energy_eV": {"r²SCAN": 104.19, "HSE06": 104.27, "PBEsol": 104.29}, "shifts": [{"from": "the substrate's own line", "eV": {"r²SCAN": 0.34, "HSE06": 0.36, "PBEsol": 0.3}, "initial-state_part_in_r²SCAN_eV": 0.16, "final-state_part_in_r²SCAN_eV": 0.18}], "in_r²SCAN": {"bader_charge_without_and_with_the_hole_e": [0.83, -0.42], "correction_for_the_hole's_images_already_included_eV": 2.44}}, {"line": "Si 2p3/2", "atom": "Si4", "which_is": "surface Si bonded to 3 Si, and to Ni of the species", "atoms_like_it_with_itself": 2, "bond_lengths_ang": {"Si": [2.3, 2.35, 2.35], "species Ni": [2.25]}, "height_over_the_clean_face's_outermost_heavy_atom_ang": -1.3, "binding_energy_eV": {"r²SCAN": 103.87, "HSE06": 103.93, "PBEsol": 104.02}, "shifts": [{"from": "the substrate's own line", "eV": {"r²SCAN": 0.02, "HSE06": 0.02, "PBEsol": 0.03}, "initial-state_part_in_r²SCAN_eV": 0.05, "final-state_part_in_r²SCAN_eV": -0.03}], "in_r²SCAN": {"bader_charge_without_and_with_the_hole_e": [0.08, -1.25], "range_of_the_like_atoms'_initial-state_shifts_from_this_one_eV": [0.0, 0.06], "correction_for_the_hole's_images_already_included_eV": 2.38}}], "agreement_of_the_functionals": {"shifts_whose_sign_they_agree_on": 3, "shifts_whose_sign_they_disagree_on": 0, "other_shifts_within_0.1_eV_of_zero_in_one_or_more": 1, "their_mean_span": "0.09 eV, or 6% of the shifts' mean size"}, "clean_face's_top_atoms'_binding_energies_in_r²SCAN_eV": ["Si bonded to H and 3 Si, 0.0 Å deep: 104.12", "Si bonded to 4 Si, 1.2 Å deep: 103.87"], "structure": {"about": "In Å, with z along the outward normal. The atoms with lines are numbered, and the rest of the species and the slab's nearest atoms follow.", "cell_ang": [[10.872, 0.0, 0.0], [0.0, 10.872, 0.0], [0.0, 0.0, 23.0]], "atoms": ["Ni1 0.00 0.00 0.00", "C2 -1.28 0.07 1.69", "Si3 -0.83 -2.07 -0.70", "Si4 -0.03 -0.10 -2.24", "C 0.15 1.77 1.14", "C -1.21 1.38 1.15", "C 0.04 -0.34 2.07", "C 0.93 0.70 1.73", "H 0.54 2.72 0.81", "H -2.04 1.96 0.79", "H -2.18 -0.51 1.82", "H 0.31 -1.29 2.52", "H 1.99 0.72 1.92", "H -1.48 -2.48 0.59", "Si 1.86 0.63 -1.15", "H -1.57 4.19 0.42", "Si 1.24 -1.52 -3.62", "Si -1.46 1.30 -3.47", "H -4.30 1.39 0.43", "Si 0.85 -3.75 -0.95", "Si -2.60 -2.82 -2.16", "Si -1.94 4.52 -0.99", "Si -4.66 1.77 -0.97", "Si -2.87 2.71 -2.18", "H 3.88 -1.33 0.42", "H 1.29 -4.22 0.41"]}, "run_times": ["the ground state of a slab in VASP, in PBEsol and then r²SCAN, with its answer to a field (90 atoms): 433 s on 16 vCPUs (Intel Xeon).", "the ground state of a slab in VASP, in PBEsol and then r²SCAN and then HSE06 (90 atoms): 613 s on 16 vCPUs (AMD EPYC).", "a core hole of a slab in VASP, in PBEsol and then r²SCAN, 4 runs (90 atoms): 195 to 279 s each on 16 vCPUs (AMD EPYC, Intel Xeon).", "a core hole of a slab in VASP, in PBEsol and then r²SCAN and then HSE06, 4 runs (90 atoms): 351 to 432 s each on 16 vCPUs (AMD EPYC, Intel Xeon)."]}